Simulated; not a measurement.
{"formula": "Cs2B12Br12", "space_group": "R-3", "property": "one free layer's structure and bands, and the energy to peel it off the crystal", "method": {"name": "r²SCAN+rVV10, with HSE06 for the gap that is marked so", "program": "dft", "known_error": "In our tests its exfoliation energies lay within the wide scatter of measurements for three crystals and 35% under the one measurement for a fourth, the gaps of 11 monolayers were on average a fifth narrower than tunnelling spectra give on a substrate (which itself narrows them), and the ionisation energies of three dichalcogenides were within 0.15 eV of the usual values on a substrate, so that with the narrow gaps their affinities came out 0.4 to 0.6 eV too large, while wide-gap BN's ionisation energy was 1.5 eV too small. Those tests were all without HSE06."}, "notes": ["The layer's values leave out spin–orbit coupling.", "The shortest contact between the crystal's layers is Br–Br.", "The layer was relaxed with about 14 Å of vacuum between its images, keeping its symmetry, and wasn't tested for distortions or unstable vibrations. Its cell is converged to about 0.3% by its stress, with any steps made between relaxations in fixed cells.", "The space group and the ground state are the bulk crystal's, as are the sizes of the errors in the later notes, though their warnings about the method hold for the layer too.", "The remaining notes are on the crystal's structure and ground state.", "The gap in r²SCAN+rVV10 is typically 20 to 30% too narrow, by our tests."], "caution": "Some of these results are doubtful; see the notes after them.", "structure": {"free_layer": {"layer_group_in_its_standard_setting": "p-3", "cell": {"a": 9.741, "b": 9.741, "gamma": 120.0}, "columns": ["element", "x", "y", "height_Å"], "atoms": [["Cs", 0.3333, 0.6667, -1.971], ["Cs", 0.6667, 0.3333, 1.971], ["B", 0.0299, 0.1176, -1.347], ["B", 0.0877, 0.9701, -1.347], ["B", 0.8824, 0.9123, -1.347], ["B", 0.1898, 0.1413, -0.322], ["B", 0.8587, 0.0485, -0.322], ["B", 0.9515, 0.8102, -0.322], ["B", 0.0485, 0.1898, 0.322], ["B", 0.1413, 0.9515, 0.322], ["B", 0.8102, 0.8587, 0.322], ["B", 0.1176, 0.0877, 1.347], ["B", 0.9123, 0.0299, 1.347], ["B", 0.9701, 0.8824, 1.347], ["Br", 0.0613, 0.2502, -2.911], ["Br", 0.1889, 0.9387, -2.911], ["Br", 0.7498, 0.8111, -2.911], ["Br", 0.4068, 0.3037, -0.759], ["Br", 0.6963, 0.1031, -0.759], ["Br", 0.8969, 0.5932, -0.759], ["Br", 0.1031, 0.4068, 0.759], ["Br", 0.3037, 0.8969, 0.759], ["Br", 0.5932, 0.6963, 0.759], ["Br", 0.2502, 0.1889, 2.911], ["Br", 0.8111, 0.0613, 2.911], ["Br", 0.9387, 0.7498, 2.911]], "relaxed_in": "r²SCAN+rVV10"}, "bulk_crystal": {"cell": {"a": 9.692, "c": 22.822}, "sites": [["Cs", "6c", 0, 0, 0.088], ["B", "18f", 0.0283, 0.1178, 0.5591], ["B", "18f", 0.0456, 0.1895, 0.4858], ["Br", "18f", 0.0245, 0.7635, 0.2018], ["Br", "18f", 0.0556, 0.2505, 0.6275]], "relaxed_in": "r²SCAN+rVV10", "starting_structure": "a calculated one from the Materials Cloud three-dimensional crystals database, as copied in the data set Massive Atomic Diversity"}}, "values": {"exfoliation_energy_meV_per_Å2": 7.8, "exfoliation_energy_meV_per_atom": 25, "layer_band_gap_eV": 3.58, "layer_gap_is_direct": true, "layer_valence_top_at": "Γ", "layer_conduction_bottom_at": "Γ", "layer_band_gap_hse06_eV": 4.28, "layer_ionisation_energy_eV": 6.68, "layer_electron_affinity_eV": 3.1, "layer_magnetic_order": "none", "layer_thickness_between_outermost_nuclei_Å": 5.82, "layer_strain_when_freed_percent": 0.5, "layer_spacing_in_the_crystal_Å": 7.61, "shortest_contact_between_layers_Å": 3.96}, "ground_state": {"method": "r²SCAN+rVV10", "program": "dft", "energy_above_hull_meV_per_atom": 13, "magnetic_order": "none"}, "notes_on_the_results": {"notes": ["Where the edges lie is less sure than the gap, since other valleys may come close.", "In HSE06, by the DFT code, at the same positions and without spin–orbit coupling, the layer's gap is 4.28 eV, direct or nearly so. The crystal's gap in HSE06 is 3.88 eV.", "The remaining notes are on the crystal's structure and ground state.", "The crystal lies 13 meV per atom above another structure of this formula, one from the Materials Project in space group R-3 too but with its atoms arranged differently."]}, "run_times": {"this_property": ["r²SCAN+rVV10 single point, 14 runs (26 atoms): from 8 s to 12 s (both of those: 36 k-points) on 16 vCPUs (AMD EPYC), summing to 2.4 min.", "r²SCAN+rVV10 single point (26 atoms, 9 k-points, cell with vacuum): 23 s on 4 vCPUs (AMD EPYC).", "r²SCAN+rVV10 relaxation in a fixed cell, 3 runs (26 atoms, 9 k-points, cell with vacuum): from 13 s (6 steps) to 13 s (5 steps) on 16 vCPUs (AMD EPYC), summing to 39 s.", "r²SCAN+rVV10 single point with band energies, 2 runs (26 atoms, 9 k-points, cell with vacuum): 11 s (bands at 6 k-points) and 23 s (bands at 20 k-points) on 16 vCPUs (AMD EPYC).", "HSE06 single point with band energies (26 atoms, 4 k-points, bands at 1 k-point, cell with vacuum): 22 s on 32 vCPUs (AMD EPYC).", "HSE06 single point (26 atoms, 2×2×2 k-mesh): 14 s on 16 vCPUs (AMD EPYC).", "Together these used 75 vCPU-minutes."]}}